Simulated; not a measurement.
{"formula": "CuAuSe3S", "space_group": "P2_1/m", "property": "band gap", "method": {"name": "HSE06, without phonons or spin–orbit coupling, but for the values that name the coupling", "program": "dft", "known_error": "In our tests on 80 compounds of Cu or Ag, HSE06 missed the measured gap by 0.35 eV on average, and was usually too narrow."}, "notes": ["HSE06's band edges were sought on its k-mesh, at points where the ground state's bands lie at or near their edges, and where its own levels pointed to a narrower gap. So a place that symmetry doesn't fix is usually taken from those bands, and is only rough.", "The change that spin–orbit coupling makes to the gap is from HSE06 made self-consistent with it.", "Coordinates of k are in the reciprocal axes of the conventional cell."], "values": {"band_gap_eV": 0.53, "gap_type": "indirect", "valence_top_at": "near k = (0.46, 0, 0.35)", "conduction_bottom_at": "Γ", "least_direct_gap_eV": 1.13, "least_direct_gap_at": "Γ", "band_gap_with_spin_orbit_eV": 0.56, "least_direct_gap_with_spin_orbit_eV": 1.14}, "structure": {"cell": {"a": 4.403, "b": 7.392, "c": 8.01, "beta": 91.3}, "sites": [["Cu", "2e", 0.4848, 0.25, 0.3304], ["Au", "2a", 0, 0, 0], ["Se", "2e", 0.5626, 0.25, 0.6335], ["Se", "4f", 0.1092, 0.0027, 0.3067], ["S", "2e", 0.6851, 0.25, 0.07]], "relaxed_in": "r²SCAN", "starting_structure": "a calculated one, made by putting other elements into a structure from the Materials Project or the Crystallography Open Database and relaxing it with the learned potential PET-OMat"}, "ground_state": {"method": "r²SCAN", "program": "dft", "energy_above_hull_meV_per_atom": 28, "band_gap_eV": 0.1, "band_gap_with_spin_orbit_eV": 0.12, "magnetic_order": "none"}, "run_times": {"this_property": ["HSE06 single point with band energies, 2 runs (12 atoms): 23 s (16 k-points, bands at 1 k-point) and 47 s (72 k-points, bands at 8 k-points) on 16 vCPUs (AMD EPYC).", "HSE06 single point (12 atoms, 72 k-points): 2.6 min on 16 vCPUs (AMD EPYC).", "HSE06+SOC single point with band energies (12 atoms, 16 k-points, bands at 1 k-point): 1.8 min on 32 vCPUs (AMD EPYC).", "Together these used 2.0 vCPU-hours."]}}